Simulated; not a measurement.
{"material": "amorphous As₁₅Ge₇Se₇₈", "nominal_atomic_percent": {"As": 15.0, "Ge": 7.0, "Se": 78.0}, "how_its_cells_were_made": "A learned potential (a NEP) cooled 6 melts of about 100 atoms (starting temperature 1200 K) at 0.7 K/ps, under 0.3 GPa, and another, PET-MAD, annealed them. VASP, in r²SCAN+rVV10 without spin, then relaxed each glass's atoms and volume at 0 K. The melts were cooled under a load, which was chosen to bring six trial glasses near their measured densities. So fast a quench leaves more disorder than a real glass has, and the composition may really crystallise or unmix.", "cell": "Number 4 of 6. One cell's values scatter about the glass's.", "atoms_in_the_cell": {"As": 16, "Ge": 7, "Se": 80}, "structure": {"method": "A learned potential's quench, last relaxed in r²SCAN+rVV10 by our DFT code.", "cubic_cell_side_angstrom": 14.66, "positions_angstrom": {"As": [[12.35, 11.54, 12.93], [4.79, 5.66, 6.88], [6.21, 7.3, 2.37], [9.96, 6.24, 13.12], [11.59, 1.49, 6.76], [12.32, 8.6, 0.21], [9.13, 9.89, 13.17], [1.35, 4.8, 0.58], [8.85, 11.01, 6.82], [5.66, 1.2, 9.01], [13.56, 12.28, 5.69], [12.25, 7.57, 8.08], [5.36, 10.29, 6.97], [2.95, 9.59, 11.75], [6.21, 11.92, 14.1], [10.17, 14.01, 12.05]], "Ge": [[6.86, 12.58, 4.07], [5.84, 0.04, 12.06], [4.48, 7.63, 9.28], [7.15, 0.43, 1.31], [6.31, 3.82, 1.75], [13.06, 4.63, 7.22], [3.16, 4.91, 3.21]], "Se": [[8.41, 13.44, 2.48], [3.47, 10.51, 3.17], [13.75, 1.26, 2.76], [3.87, 7.4, 5.45], [13.58, 2.19, 0.63], [11.88, 3.86, 0.68], [3.08, 6.35, 1.36], [1.81, 2.88, 6.46], [4.81, 0.67, 1.64], [14.3, 3.39, 5.6], [12.58, 13.84, 2.43], [9.02, 5.22, 3.82], [5.1, 9.85, 0.23], [11.03, 13.0, 7.69], [7.08, 3.15, 8.63], [9.56, 8.7, 6.92], [4.87, 2.62, 0.29], [10.34, 7.17, 0.62], [9.43, 4.4, 5.96], [5.33, 4.21, 3.89], [9.79, 1.46, 10.93], [6.54, 13.72, 6.17], [13.58, 6.85, 13.85], [10.78, 12.21, 0.03], [12.74, 14.62, 8.2], [7.87, 2.56, 6.44], [3.57, 9.7, 8.47], [2.0, 0.59, 6.56], [1.0, 4.9, 11.77], [7.85, 10.49, 4.66], [11.26, 3.05, 11.82], [9.03, 8.46, 9.31], [1.53, 0.34, 14.55], [8.18, 2.4, 2.18], [9.5, 0.27, 7.11], [12.93, 9.93, 5.53], [14.37, 11.18, 8.45], [14.23, 1.38, 11.67], [7.05, 14.16, 10.08], [0.27, 11.46, 1.09], [0.65, 3.02, 10.41], [10.43, 6.52, 9.36], [12.0, 6.37, 5.98], [4.42, 12.92, 12.79], [4.53, 12.61, 6.62], [1.8, 12.38, 8.71], [2.01, 10.81, 4.94], [13.34, 8.29, 2.35], [7.15, 9.31, 1.42], [1.69, 0.02, 8.89], [2.28, 8.94, 13.97], [7.07, 5.78, 0.69], [10.77, 14.58, 14.36], [6.42, 7.04, 8.05], [10.83, 10.3, 11.52], [14.19, 9.91, 10.43], [10.23, 2.91, 14.01], [4.65, 7.88, 11.62], [11.72, 9.53, 3.6], [7.94, 7.3, 4.1], [14.1, 6.08, 8.76], [7.35, 11.14, 12.12], [1.33, 14.56, 12.21], [4.76, 1.95, 11.13], [7.62, 0.37, 13.61], [1.77, 3.21, 2.37], [4.76, 12.5, 2.96], [1.24, 8.31, 10.51], [11.73, 13.4, 4.55], [12.11, 6.76, 12.01], [2.05, 5.99, 5.02], [8.39, 7.83, 12.15], [2.58, 4.02, 13.29], [3.21, 5.71, 8.71], [0.61, 12.53, 4.01], [11.48, 3.3, 8.4], [2.09, 12.93, 0.79], [0.33, 10.3, 13.69], [7.11, 10.87, 8.5], [12.46, 13.46, 11.52]]}}, "density": {"method": "The volume that VASP's r²SCAN+rVV10 gave after the learned potential's quench.", "known_error": "It was about 4% under the measured density in 32 chalcogenide glasses and films.", "g_per_cm3": 4.23}, "thermal_conductivity": {"method": "Calculated by the harmonic theory of Allen and Feldman, in r²SCAN+rVV10 without spin, by our plane-wave PAW DFT code. That relaxed the cell's atoms again at its volume, to 0.003 eV/Å, and found its force constants by perturbation theory, at 300 eV and Γ. They were interpolated to 4×4×4 wavevectors, with the long-ranged forces of the Born charges. A mode's diffusivity sums its couplings to the others by the heat flux, and we gave that sum's delta function a Gaussian's standard deviation of 0.35 meV, which is four spacings of the lower half of the modes. The modes have Bose–Einstein statistics, and the structure is frozen at every temperature. Anharmonicity, the long free paths of sound waves, any electrons' heat and a film's interfaces are left out.", "known_error": "It usually reads low, and it failed its check on changes. For about 35 chalcogenide glasses and films at room temperature, it gave a median of about 0.75 of the measured value, and 0.6 to 1.15 for eight in ten. Most bulk selenides read about 0.7, as did Ge₂Sb₂Te₅, the best-measured film, while one laboratory's films and two Te-rich glasses mostly read high. It followed the changes among bulk Ge–Ga–Se glasses, but among like tellurides it did worse than assuming none. Other temperatures are unchecked, and many such glasses soften or crystallise below 600 K.", "at_300_k_w_per_m_k": 0.135, "along_x_y_and_z_at_300_k_w_per_m_k": [0.118, 0.147, 0.14], "by_temperature_w_per_m_k": {"100 K": 0.123, "150 K": 0.13, "200 K": 0.133, "250 K": 0.134, "300 K": 0.135, "400 K": 0.136, "500 K": 0.136, "600 K": 0.137}}, "dielectric_response": {"method": "Perturbation theory in r²SCAN+rVV10 by our DFT code, on one shifted k-point, with the ions' part from the harmonic modes at Γ. One soft mode can dominate that part in a cell.", "known_error": "These weren't checked against measurements, and defect levels in a quenched cell's gap can inflate them. In 99 chalcogenide cells the electronic constant was a median 6% above that of a method in VASP, and the static one 9%.", "electronic_dielectric_constant": 7.83, "static_dielectric_constant": 11.1, "mean_born_charges_e": {"As": 1.68, "Ge": 2.5, "Se": -0.56}}, "run_times": ["r²SCAN+rVV10 relaxation, perturbation theory with a field and Allen–Feldman sums in our DFT code (103 atoms): 1,238 s on 16 vCPUs (AMD EPYC)."]}